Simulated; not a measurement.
{"material": "amorphous Si₅₂Ca₃₀Al₁₈ oxide", "family": "silicate glasses and oxynitrides", "design": {"base": "Si", "second": "Ca", "second_percent": 30, "third": "Al", "third_percent": 18, "fourth": null, "fourth_percent": 0, "nitrogen": 0}, "nominal_atomic_percent": {"Al": 6.9, "Ca": 11.49, "O": 61.69, "Si": 19.92}, "method": "One cell of this glass, which learned potentials quenched from the melt and DFT then relaxed. One cell's values scatter about the glass's. Springs kept the hot anions from pairing. So fast a quench leaves more disorder than a real glass has, and the composition may really crystallise or unmix. VASP then calculated the cells in r²SCAN+rVV10 at one k-point, without spin. A cell counts as relaxed if no force is over 0.15 eV/Å. A learned potential proposes how the ions follow a strain or a field, and directions in which it slides are pinned. That can leave one cell's modulus a fifth too high. The moduli are Voigt's averages, an upper bound. Neighbours are counted within 1.32 times the cation's usual distance to its three nearest anions, and their means are over the cations. The mean bond length averages each kind of bond's median. The formation energy is from the elements' crystals and molecules, whose runs had their own cutoff and k-meshes, with no correction. The electrons' responses are plain r²SCAN's. The spectrum is of independent electrons on a finer mesh, with the empty bands raised by HSE06's shift. Tauc's line is fitted where α is 30,000 to 200,000 per cm, and no gap is given where it ends well below the cells' lowest transitions. The index is at 633 nm, from ε∞ in a finite field, with that spectrum's dispersion.", "check_against_measurements": {"summary": "Against measurements on dense films and bulk glasses of oxides and oxynitrides, this method's mean error, and its root-mean-square error in a change, were: density 1% low and 5% (45 cases); Young's modulus 18% low and 21% (29 cases); index 1% high and 3% (34 cases); dielectric constant κ 3% low and 37% (76 cases); Tauc gap 13% low and 23% (31 cases, and 1 with no value). Over amorphous materials of all sorts, they were 1% high and 2% for 50 bond lengths, and 1% high and 13% for 53 coordination numbers. No formation energy or thermal conductivity was compared.", "properties": {"density": {"bar": "met", "least_change_taken_as_resolved": "12%"}, "Young's modulus": {"bar": "missed, with an error in a change of 21% (23% among films), against a bar of 11% and 64% for predicting no change", "least_change_taken_as_resolved": "26%"}, "refractive index": {"bar": "missed, with an error in a change of 4.1% among films, against a bar of 3.5% and 19% for predicting no change", "least_change_taken_as_resolved": "7%"}, "dielectric constant κ": {"bar": "missed, with an error in a change of 37% (45% among films), against a bar of 15% and 90% for predicting no change", "least_change_taken_as_resolved": "57%"}, "Tauc gap": {"bar": "missed, with an error in a change of 23%, against a bar of 9% and 39% for predicting no change", "least_change_taken_as_resolved": "26%"}, "mean bond length": {"bar": "missed, with an error in a change of 2.7% among films, against a bar of 2% and 22% for predicting no change", "least_change_taken_as_resolved": "4%"}, "mean coordination number": {"bar": "missed, with an error in a change of 13% (15% among films), against a bar of 10% and 69% for predicting no change", "least_change_taken_as_resolved": "17%"}}}, "atoms_in_the_cell": {"Al": 8, "Ca": 11, "O": 63, "Si": 20}, "density_g_per_cm3": 2.649, "youngs_modulus_gpa": 80.878, "mean_coordination": 4.795, "mean_bond_length_angstrom": 1.966, "formation_energy_ev_per_atom": -3.155, "static_dielectric_constant": 7.054, "refractive_index": 1.582, "tauc_gap_ev": 6.521, "bulk_modulus_gpa": 55.737, "shear_modulus_gpa": 32.141, "electronic_dielectric_constant": 2.468, "hse06_gap_between_levels_at_gamma_ev": 5.755, "failures": [], "structure_from_the_learned_potential": {"cubic_cell_side_angstrom": 11.243, "positions_angstrom": {"Al": [[5.408, 5.517, 9.879], [9.027, 8.352, 10.537], [10.014, 0.522, 10.42], [7.524, 1.568, 0.247], [4.331, 1.273, 5.35], [3.474, 8.442, 6.858], [6.904, 2.731, 6.439], [6.053, 4.815, 4.324]], "Ca": [[9.524, 8.851, 3.991], [10.827, 5.161, 8.497], [1.353, 2.483, 5.653], [10.212, 8.412, 7.364], [5.754, 8.969, 10.883], [7.411, 6.707, 1.732], [9.003, 4.527, 3.732], [10.877, 0.39, 2.146], [4.672, 4.836, 6.839], [1.459, 4.831, 0.545], [1.945, 10.008, 4.096]], "O": [[7.254, 3.779, 5.045], [2.671, 7.597, 2.364], [0.402, 1.124, 10.734], [11.142, 3.952, 4.322], [6.996, 11.113, 0.487], [9.252, 1.351, 0.528], [4.881, 8.93, 6.042], [6.458, 4.86, 2.658], [0.32, 8.807, 2.762], [9.118, 6.441, 8.143], [10.687, 8.344, 9.748], [2.041, 8.041, 9.579], [0.277, 0.322, 4.414], [0.792, 10.451, 6.798], [1.193, 9.801, 11.241], [10.849, 4.757, 10.763], [3.577, 6.895, 7.719], [7.403, 2.078, 9.831], [1.895, 0.887, 8.518], [2.241, 2.941, 10.112], [10.667, 1.433, 6.55], [6.748, 8.829, 4.368], [5.344, 7.72, 1.59], [3.318, 2.111, 4.099], [2.15, 5.419, 9.555], [8.341, 4.513, 10.151], [0.725, 6.747, 7.4], [1.662, 5.762, 5.057], [4.351, 4.427, 4.415], [1.906, 11.148, 2.107], [10.906, 7.614, 5.248], [9.669, 10.154, 5.85], [2.205, 8.23, 5.663], [5.908, 4.942, 0.177], [6.996, 3.79, 7.868], [2.939, 0.494, 10.918], [5.189, 2.437, 6.285], [6.36, 6.27, 8.617], [8.963, 10.454, 2.437], [2.113, 4.155, 2.945], [4.375, 4.304, 9.06], [5.917, 6.282, 5.276], [9.483, 10.144, 11.066], [7.779, 8.394, 9.25], [7.782, 8.714, 0.726], [8.199, 6.792, 4.087], [4.282, 6.865, 10.241], [4.315, 3.546, 1.884], [9.655, 0.412, 8.734], [9.062, 6.732, 11.233], [0.509, 6.066, 2.657], [2.849, 0.58, 6.107], [3.713, 9.554, 0.891], [5.333, 11.229, 4.757], [6.673, 2.596, 1.315], [8.057, 1.47, 6.741], [9.472, 3.018, 8.347], [3.117, 9.815, 7.893], [7.588, 7.757, 6.652], [9.022, 4.766, 1.564], [0.864, 7.281, 0.531], [2.321, 3.706, 7.463], [4.233, 9.286, 3.498]], "Si": [[3.585, 3.509, 3.336], [7.097, 7.388, 5.142], [0.822, 8.393, 10.549], [5.351, 9.636, 4.697], [3.013, 6.828, 9.234], [7.974, 3.369, 9.079], [7.67, 7.115, 8.197], [2.225, 11.02, 7.385], [9.366, 5.135, 0.047], [1.036, 7.081, 5.867], [1.041, 7.55, 2.148], [1.838, 1.333, 10.065], [0.986, 5.001, 3.816], [5.865, 3.942, 1.437], [2.439, 10.594, 0.726], [10.869, 11.173, 5.842], [8.281, 10.254, 1.012], [2.79, 3.979, 8.952], [9.39, 1.526, 7.611], [4.054, 8.447, 2.106]]}}, "structure_relaxed_by_dft": {"cubic_cell_side_angstrom": 11.175, "positions_angstrom": {"Al": [[5.555, 5.111, 9.462], [9.166, 8.289, 10.404], [9.922, 0.532, 10.399], [7.55, 1.515, 0.475], [4.269, 1.359, 5.355], [3.453, 8.46, 6.796], [6.607, 3.039, 6.665], [5.922, 4.926, 4.207]], "Ca": [[9.41, 8.645, 4.016], [10.877, 5.097, 8.532], [1.125, 2.355, 5.498], [10.225, 8.373, 7.388], [5.565, 8.335, 10.578], [7.451, 6.666, 1.705], [8.901, 4.512, 3.903], [10.805, 11.127, 2.057], [3.8, 4.971, 6.291], [1.803, 4.803, 0.519], [2.025, 10.046, 4.084]], "O": [[7.029, 4.035, 5.235], [2.697, 7.705, 2.524], [0.398, 1.104, 10.603], [11.058, 4.002, 4.389], [6.954, 11.035, 0.537], [9.28, 1.252, 0.706], [4.824, 9.074, 6.01], [6.301, 4.85, 2.51], [0.305, 8.847, 2.75], [9.112, 6.168, 7.883], [10.853, 8.251, 9.668], [2.317, 7.968, 9.647], [0.193, 0.3, 4.396], [0.672, 10.447, 6.796], [1.271, 9.771, 0.016], [11.01, 4.694, 10.904], [3.635, 6.91, 7.624], [7.524, 2.138, 10.022], [1.901, 0.948, 8.415], [2.28, 2.93, 9.99], [10.328, 1.418, 6.448], [6.753, 8.892, 4.398], [5.314, 7.577, 1.615], [3.231, 2.074, 4.045], [2.076, 5.346, 9.356], [8.52, 4.612, 10.279], [0.836, 6.735, 7.385], [1.791, 5.695, 5.052], [4.258, 4.395, 4.178], [2.004, 11.099, 2.107], [10.836, 7.41, 5.197], [9.516, 9.998, 5.813], [2.193, 8.208, 5.589], [5.849, 4.482, 11.077], [6.8, 3.974, 8.296], [2.976, 0.536, 10.826], [4.939, 2.625, 6.326], [6.504, 6.538, 8.951], [8.79, 9.987, 2.357], [2.01, 4.091, 2.867], [4.229, 4.267, 8.546], [5.553, 6.435, 5.043], [9.466, 10.034, 11.007], [8.298, 8.39, 8.869], [7.609, 8.546, 0.35], [7.96, 6.692, 4.045], [4.307, 6.401, 10.135], [4.174, 3.447, 1.711], [9.484, 0.476, 8.719], [9.341, 6.789, 0.152], [0.543, 6.131, 2.736], [2.795, 0.523, 6.003], [3.776, 9.471, 0.84], [5.402, 0.178, 4.778], [6.636, 2.481, 1.554], [7.732, 1.724, 6.915], [9.378, 3.095, 8.349], [2.992, 9.752, 7.869], [7.397, 7.568, 6.585], [9.067, 4.833, 1.743], [1.051, 7.249, 0.587], [1.955, 3.658, 7.313], [4.337, 9.41, 3.438]], "Si": [[3.483, 3.41, 3.182], [6.876, 7.378, 5.078], [1.022, 8.327, 10.516], [5.387, 9.76, 4.686], [3.08, 6.662, 9.133], [8.021, 3.458, 9.288], [7.787, 7.037, 8.094], [2.148, 10.97, 7.32], [9.566, 5.174, 0.256], [1.068, 7.027, 5.834], [1.09, 7.582, 2.197], [1.842, 1.333, 9.979], [0.983, 4.998, 3.807], [5.783, 3.802, 1.347], [2.542, 10.561, 0.718], [10.658, 11.082, 5.802], [8.122, 10.006, 0.91], [2.672, 3.899, 8.724], [9.159, 1.6, 7.623], [4.113, 8.457, 2.129]]}}, "run_times": ["melt and quench on the learned potential PET-MAD-S 1.6 (with VASP's single points, to correct its pressure), 6 runs (99 to 102 atoms): 4,414 to 6,978 s each on 4 vCPUs (AMD EPYC, Intel Xeon).", "r²SCAN+rVV10 relaxation in VASP, 6 runs (99 to 102 atoms): 328 to 1,192 s each on 16 vCPUs (AMD EPYC, Intel Xeon).", "r²SCAN response to a field in VASP, 4 runs (99 to 102 atoms): 931 to 1,801 s each on 16 vCPUs (AMD EPYC, Intel Xeon).", "r²SCAN+rVV10 force constants in VASP, 4 runs (99 to 102 atoms): 533 to 1,017 s each on 16 vCPUs (AMD EPYC).", "r²SCAN+rVV10 elastic constants in VASP, 6 runs (99 to 102 atoms): 750 to 1,429 s each on 16 vCPUs (AMD EPYC, Intel Xeon).", "HSE06 levels in VASP, 4 runs (99 to 102 atoms): 139 to 225 s each on 16 vCPUs (AMD EPYC, Intel Xeon).", "r²SCAN optical spectrum in VASP, 4 runs (99 to 102 atoms): 500 to 908 s each on 16 vCPUs (AMD EPYC, Intel Xeon)."]}